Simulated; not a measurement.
{"formula": "SrPt2Au4", "space_group": "I4/mmm", "property": "relaxed structure and formation energy", "method": {"name": "r²SCAN", "program": "dft", "known_error": "On alloys and other crystals with few anions or none in our tests, it missed measured formation enthalpies by 0.05 eV per atom and volumes by 1.5% on average. Its competing phases and elements may have used any of our builds. Put on one zero, their energies agreed within 0.13 meV per atom in nine of ten, but about one magnetic run in fifty ended in another state."}, "notes": ["A learned potential took the relaxation's first steps, and DFT finished it. No distortion of lower symmetry was looked for, except any that an order of spins or orbitals brings, so the crystal may be unstable against one.", "The values with spin–orbit coupling rest on a further run, with no atom moved. All the others leave it out.", "The hull is built from a list of measured and predicted phases of these elements, in the same method. Most of those were relaxed by a learned potential and then loosely by DFT, which in a few left the potential's cell as it was.", "In our tests the cohesive energies of 22 transition metals missed by 0.4 eV per atom on average, and a compound carries its elements' errors in proportion.", "The states at the Fermi level are averaged over about 0.1 eV.", "The formation energy is relative to fcc Sr (ferromagnetic in r²SCAN, unlike the real metal; the moments lower that metal by about 8 meV per Sr atom), fcc Pt and fcc Au.", "Our list of phases has no other structure of this formula, so none was compared."], "values": {"formation_energy_eV_per_atom": -0.41, "energy_above_hull_meV_per_atom": 57, "cohesive_energy_eV_per_atom": 4.24, "band_gap_eV": 0.0, "states_at_fermi_level_per_eV_per_atom": 0.39, "unenhanced_sommerfeld_coefficient_mJ_per_K2_per_mol_of_atoms": 0.92, "density_g_per_cm3": 15.72, "volume_Å3_per_atom": 19.1, "magnetic_order": "none", "formation_energy_with_spin_orbit_eV_per_atom": -0.402, "band_gap_with_spin_orbit_eV": 0.0, "states_at_fermi_level_with_spin_orbit_per_eV_per_atom": 0.41, "dimensions_of_bonding": 3, "is_polar": false, "nearest_neighbours_Å": {"Pt–Pt": 2.74, "Au–Au": 2.78, "Sr–Au": 2.98}, "neighbours": {"Sr": "12 Au (4 at 2.98 and 8 at 3.37 Å)", "Pt": "2 Pt at 2.74 Å and 8 Au at 2.87 Å", "Au": "4 Au (2 at 2.78 and 2 at 2.92 Å), 4 Pt at 2.87 Å and 3 Sr (1 at 2.98 and 2 at 3.37 Å)"}, "shortest_distances_of_other_pairs_Å": {"Sr–Pt": 3.75}, "lowest_mixture_of_other_formulas": [{"formula": "Sr2Pt5Au5", "space_group": "Pmmm", "share_of_atoms": 0.686, "formation_energy_eV_per_atom": -0.56, "structure_is_from": "Alexandria"}, {"formula": "Sr2Au17", "space_group": "R-3m", "share_of_atoms": 0.271, "formation_energy_eV_per_atom": -0.305, "structure_is_from": "Alexandria"}, {"formula": "Au", "share_of_atoms": 0.043}], "energy_above_that_mixture_meV_per_atom": 57}, "structure": {"cell": {"a": 6.989, "c": 5.476}, "sites": [["Sr", "2a", 0, 0, 0], ["Pt", "4d", 0, 0.5, 0.25], ["Au", "8h", 0.3014, 0.3014, 0]], "relaxed_in": "r²SCAN", "before_relaxation": {"source": "a calculated one from the Alexandria database", "space_group": "I4/mmm", "cell": {"a": 7.063, "c": 5.529}, "sites": [["Sr", "2a", 0, 0, 0], ["Pt", "4d", 0, 0.5, 0.25], ["Au", "8h", 0.3008, 0.3008, 0]]}}, "notes_on_the_results": {"notes": ["No lower state came from starting with parallel spins."]}, "run_times": {"relaxation_and_ground_state": ["The learned potential PET-MAD, first guess at the structure, which DFT may not use (7 atoms): 9 s on 4 vCPUs (AMD EPYC).", "r²SCAN single point, 5 runs (7 atoms): from 8 s (256 k-points, light settings) to 11 s (256 k-points, spin-polarised, light settings) on 4 vCPUs (AMD EPYC), summing to 49 s.", "r²SCAN relaxation (7 atoms, 7×7×7 k-mesh, 5 steps): 13 s on 4 vCPUs (AMD EPYC).", "r²SCAN single point with band energies (7 atoms, 7×7×7 k-mesh, bands at 150 k-points): 20 s on 4 vCPUs (AMD EPYC).", "r²SCAN single point with density of states (7 atoms, 6×6×6 k-mesh, 12×12×12 k-mesh for the density of states): 17 s on 4 vCPUs (AMD EPYC).", "r²SCAN+SOC single point with density of states (7 atoms, 6×6×6 k-mesh, 12×12×12 k-mesh for the density of states): 19 s on 16 vCPUs (AMD EPYC).", "Together these used 12 vCPU-minutes."]}}